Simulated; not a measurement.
{"formula": "PtTiF6", "space_group": "C2/m", "property": "orbital make-up of the electronic states", "method": {"name": "r²SCAN+rVV10, with Löwdin's projections of the states", "program": "our DFT code", "known_error": "In our tests on 61 crystals, our DFT code and VASP agreed within 0.05 eV on a centre and 1 point on a share nine times in ten, but another choice of orbitals often changes a share by 10 to 60% of itself, and typically moves a centre by 0.1 eV, or by 0.3 for an early metal's d and 0.7 for a metal's p."}, "notes": ["Our DFT code projects the states on free atoms' orbitals, made orthogonal by Löwdin's method, and our own script averages over energy, so counts and shares are approximate.", "A shell's centre is the mean energy of the middle 80% of its filled states, over all its element's atoms, and its marks are the means around their 10% and 90% points. Its count includes its share of the bonds, so a formally empty shell has one too.", "What a shell has below the lowest energy that is counted, as in the 2s bands of N, O and F, is left out, so its count can be short.", "Energies are from the valence-band top, and states are counted down to −12 eV. A shell may have gaps between its marks, so its centre is a mean and needn't be a level. Weight in a distant band can pull a mark far out, and the centre too.", "The shares of the highest filled and the lowest empty state are means over any states that are degenerate with them. Those within 0.3 eV can differ, since a flatter band nearby can outweigh that state.", "The rest of the states lies in shells that aren't named, such as most elements' outer s, or in no orbital, as between the atoms. Most metals' empty p shells aren't projected on, so their neighbours' counts and shares take in part of that weight.", "These states are calculated without spin–orbit coupling, which would split Pt 5d.", "The remaining notes are on the crystal's structure and ground state.", "In our tests on compounds of Rh, Ir, Pd, Pt or Au with oxygen or a halogen, the gap in r²SCAN+rVV10 was typically 30 to 50% narrower than HSE06's, which may itself be too wide.", "With spin–orbit coupling a gap in r²SCAN+rVV10 is usually too narrow, so it needn't be nearer the real one than the gap without."], "structure": {"cell": {"a": 8.783, "b": 5.49, "c": 4.705, "beta": 109.68}, "sites": [["Pt", "2a", 0, 0, 0], ["Ti", "2d", 0, 0.5, 0.5], ["F", "4i", 0.3175, 0, 0.5903], ["F", "8j", 0.0895, 0.2514, 0.7993]], "relaxed_in": "r²SCAN+rVV10", "starting_structure": "a calculated one from the Alexandria database"}, "values": {"filled_shells": {"Pt 5d": {"electrons_per_atom": 8.2, "centre_eV": -1.1, "lower_mark_eV": -6.4, "upper_mark_eV": -0.1}, "Ti 3d": {"electrons_per_atom": 1.8, "centre_eV": -5.41, "lower_mark_eV": -7.3, "upper_mark_eV": -2.4}, "F 2p": {"electrons_per_atom": 5.5, "centre_eV": -4.83, "lower_mark_eV": -7.0, "upper_mark_eV": -3.1}}, "shares_within_0.3_eV_of_the_valence_band_top_percent": {"Pt 5d": 79, "F 2p": 7, "Ti 3d": 1, "the rest": 13}, "shares_within_0.3_eV_of_the_conduction_band_bottom_percent": {"Ti 3d": 59, "Pt 5d": 23, "F 2p": 14, "the rest": 5}, "shares_of_the_highest_filled_state_percent": {"Pt 5d": 79, "F 2p": 9, "the rest": 11}, "shares_of_the_lowest_empty_state_percent": {"Ti 3d": 50, "Pt 5d": 31, "F 2p": 14, "the rest": 5}}, "ground_state": {"method": "r²SCAN+rVV10", "program": "our DFT code", "energy_above_hull_meV_per_atom": 94, "magnetic_order": "none"}, "notes_on_the_results": {"notes": ["The remaining notes are on the crystal's structure and ground state.", "The crystal's relaxation began in space group P-1 with 8 atoms in the primitive cell, and ended within 0.03 Å of the higher symmetry of space group C2/m."]}, "run_times": {"this_property": ["Our DFT code, r²SCAN+rVV10 single point with density of states (8 atoms, 6×6×6 k-mesh, 1,872-point k-mesh for the density of states): 24 s on 16 vCPUs (AMD EPYC)."]}}